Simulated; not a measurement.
{"material": "ZnPS₃ on ZrSSe", "family": "stacked monolayers of unlike semiconductors", "design": {"first": "ZrSSe", "second": "ZnPS3"}, "what": "The band offsets of one monolayer on another. The barrier for an electron is the second sheet's conduction edge less the first's, and for a hole the first's valence edge less the second's. Where a sheet's two faces are of different elements, the one named last faces the other sheet. A polar sheet's free structure may be given either way up. No sheet's stability was tested. Structures are Cartesian, in Å.", "method": "Each free sheet is relaxed in r²SCAN+rVV10 within its structure type, after a rough relaxation in PBEsol. Its band edges against the vacuum are HSE06's, with r²SCAN's shift by spin–orbit coupling. A slightly strained common cell, relaxed in r²SCAN+rVV10, adds the dipole that joining makes. It stands for a twisted or incommensurate stack, on which the spacing and binding depend. The sheets' mixing of states and screening of each other are left out, as are excitons, and an alloy is one ordered cell. All is in VASP, without spin polarisation.", "check_against_measurements": {"summary": "No barrier for electrons was scored against a measurement in this family. Five between dichalcogenides of Mo, W or Pt were missed by 0.07 eV on average (Baranowski 2017, Li 2021, Catanzaro 2023, Zhao 2024, Zhang 2025). The one that was found for another sheet, from MoS₂ into BN, is converted from two measurements for holes that disagree (Xing 2020, Huberich 2026), and the calculation is 1.3 eV under their mean. The barrier for holes failed its check, mostly through doubtful measurements that it missed by up to 2.8 eV, as from WSe₂ into SnS₂ (Zribi 2019). It was 0.4 to 0.5 eV too small into BN from three dichalcogenides (Ulstrup 2019, Sushko 2020, Magorrian 2022), and 0.4 too large from MoSe₂ into PbI₂ (Xiao 2020). From WS₂ into GaS it is 0.97 eV, against 0.58 for stoichiometric GaS and 0.92 for a sulphur-poor film (Lu 2021). The least change below is a guess from those misses. No binding energy was checked.", "properties": {"barrier for electrons": {"bar": "unchecked", "least_change_taken_as_resolved": "0.6 eV"}}, "failed": {"barrier for holes": "an error in a change of 1.12 eV, against a bar of 0.35 and 1.07 for predicting no change, mostly through three doubtful measurements among nine"}}, "caution": "Some of these results are doubtful; see the notes after them.", "first": {"name": "ZrSSe", "formula": "ZrSeS", "structure_type": "octahedra, like CdI₂", "edges_against_the_facing_vacuum_eV": {"r2SCAN": {"valence": -6.253, "conduction": -5.174}, "HSE06": {"valence": -6.505, "conduction": -5.016}, "HSE06_with_spin_orbit_shift": {"valence": -6.389, "conduction": -5.012}}, "edges_in_this_cell's_zone": ["Γ", "M"], "gap_eV": 1.376, "least_direct_gap_eV": 1.981, "vacuum_rise_from_far_to_facing_side_eV": 0.084, "before_relaxing": {"symbols": ["S", "Zr", "Se"], "cell": [[3.6751, 0.0, 0.0], [-1.83755, 3.18273, 0.0], [0.0, 0.0, 17.151943]], "positions": [[-0.0, 2.12182, 7.0], [0.0, 0.0, 8.450097], [1.83755, 1.06091, 10.151943]]}, "relaxed": {"symbols": ["S", "Zr", "Se"], "cell": [[3.73564, 0.0, 0.0], [-1.86782, 3.235159, 0.0], [0.0, 0.0, 17.006284]], "positions": [[-0.0, 2.156773, 7.0], [-0.0, 0.0, 8.38677], [1.86782, 1.078386, 10.006284]]}}, "second": {"name": "ZnPS3", "formula": "ZnPS3", "structure_type": "a honeycomb of cations around pairs of P, like FePS₃", "edges_against_the_facing_vacuum_eV": {"r2SCAN": {"valence": -6.322, "conduction": -3.535}, "HSE06": {"valence": -6.744, "conduction": -3.314}, "HSE06_with_spin_orbit_shift": {"valence": -6.748, "conduction": -3.318}}, "edges_in_this_cell's_zone": ["K", "Γ"], "gap_eV": 3.43, "least_direct_gap_eV": 3.683, "vacuum_rise_from_far_to_facing_side_eV": 0.0, "before_relaxing": {"symbols": ["Zn", "P", "S", "Zn", "P", "S", "S", "S", "S", "S"], "cell": [[6.01046, -0.0, 0.0], [-3.00523, 5.205211, 0.0], [0.0, 0.0, 17.233791]], "positions": [[-0.002636, 3.471663, 8.616895], [-0.002636, 0.001522, 7.511393], [1.977072, 0.001522, 7.0], [3.002595, 1.736592, 8.616895], [3.002595, 5.206733, 9.722397], [3.992448, 3.492256, 10.233791], [0.987218, 1.715998, 10.233791], [1.022887, 5.206733, 10.233791], [2.012741, 3.492256, 7.0], [-0.992489, 1.715998, 7.0]]}, "relaxed": {"symbols": ["Zn", "P", "S", "Zn", "P", "S", "S", "S", "S", "S"], "cell": [[5.941912, 0.0, 0.0], [-2.970956, 5.145847, 0.0], [0.0, 0.0, 17.199653]], "positions": [[-0.002606, 3.432069, 8.599826], [5.939306, 0.001505, 7.505527], [1.957733, 0.001505, 6.999999], [2.96835, 1.716787, 8.599826], [5.939306, 0.001505, 9.694125], [3.948519, 3.449649, 10.199653], [0.977563, 1.699208, 10.199653], [3.978968, 0.001505, 10.199653], [1.988181, 3.449649, 6.999999], [4.959137, 1.699208, 6.999999]]}}, "alignment": "type I, with both carriers lowest in ZrSSe", "barriers_from_first_into_second_eV": {"electron": 1.606, "hole": 0.448}, "stack": {"principal_strains": [[0.0209, 0.0209], [-0.0196, -0.0196]], "spacing_A": 3.498, "rigid_binding_meV_per_A2": 13.76, "rise_of_second_sheet_by_the_dipole_eV": -0.089, "before_relaxing": {"symbols": ["S", "Zr", "Se", "S", "Zr", "Se", "S", "Zr", "Se", "S", "Zr", "Se", "S", "Zr", "Se", "S", "Zr", "Se", "S", "Zr", "Se", "Zn", "P", "S", "Zn", "P", "S", "S", "S", "S", "S", "Zn", "P", "S", "Zn", "P", "S", "S", "S", "S", "S", "Zn", "P", "S", "Zn", "P", "S", "S", "S", "S", "S"], "cell": [[10.089698, 0.0, 0.0], [-5.044849, 8.737935, 0.0], [0.0, 0.0, 23.544938]], "positions": [[4.324156, 0.832184, 7.0], [6.486234, 1.248276, 8.38677], [5.044849, 2.912645, 10.006284], [3.603463, 4.577013, 7.0], [5.765542, 4.993106, 8.38677], [4.324157, 6.657474, 10.006284], [0.720692, 2.080461, 7.0], [2.882771, 2.496553, 8.38677], [1.441386, 4.160921, 10.006284], [2.882771, 8.321842, 7.0], [0.0, 0.0, 8.38677], [8.648313, 1.664369, 10.006284], [-0.0, 5.82529, 7.0], [2.162078, 6.241382, 8.38677], [0.720693, 7.90575, 10.006284], [7.206927, 3.328737, 7.0], [-0.720693, 3.744829, 8.38677], [-2.162078, 5.409198, 10.006284], [-3.603464, 7.073566, 7.0], [-1.441385, 7.489658, 8.38677], [2.162078, 0.416092, 10.006284], [-1.370141, 8.90538, 14.945111], [0.311475, 5.992735, 16.03941], [3.691941, 4.041021, 16.544938], [1.993091, 3.08009, 14.945111], [0.311475, 5.992735, 13.850812], [0.311475, 2.089307, 13.345284], [3.691942, 2.119158, 13.345284], [1.975856, 5.031803, 13.345284], [1.975857, 1.128376, 16.544938], [0.311475, 4.070872, 16.544938], [-1.370141, 3.08009, 14.945111], [-4.733374, 8.905379, 16.03941], [-1.352907, 6.953666, 16.544938], [-3.051757, 5.992735, 14.945111], [-4.733374, 8.905379, 13.850812], [5.356324, 5.001952, 13.345284], [-1.352907, 5.031803, 13.345284], [-3.068992, 7.944448, 13.345284], [7.020705, 4.041021, 16.544938], [5.356324, 6.983517, 16.544938], [3.674708, 5.992735, 14.945111], [5.356324, 3.08009, 16.03941], [8.73679, 1.128376, 16.544938], [1.993091, 8.90538, 14.945111], [5.356324, 3.08009, 13.850812], [0.311475, 7.914597, 13.345284], [3.691942, 7.944448, 13.345284], [7.020705, 2.119159, 13.345284], [1.975857, 6.953666, 16.544938], [5.356323, 1.158227, 16.544938]]}, "relaxed": {"symbols": ["S", "Zr", "Se", "S", "Zr", "Se", "S", "Zr", "Se", "S", "Zr", "Se", "S", "Zr", "Se", "S", "Zr", "Se", "S", "Zr", "Se", "Zn", "P", "S", "Zn", "P", "S", "S", "S", "S", "S", "Zn", "P", "S", "Zn", "P", "S", "S", "S", "S", "S", "Zn", "P", "S", "Zn", "P", "S", "S", "S", "S", "S"], "cell": [[10.089698, 0.0, 0.0], [-5.044849, 8.737935, 0.0], [0.0, 0.0, 23.669265]], "positions": [[4.322756, 0.834465, 7.002206], [6.488814, 1.249989, 8.349099], [5.047862, 2.913931, 9.941506], [3.606303, 4.578145, 7.001441], [5.765481, 4.994517, 8.347976], [4.326358, 6.655613, 9.940747], [0.722642, 2.079609, 7.000906], [2.883141, 2.495439, 8.349049], [1.439869, 4.157696, 9.937016], [2.885185, 8.324193, 7.001198], [0.000474, 0.000329, 8.353497], [8.649508, 1.663577, 9.942446], [0.000586, 5.824971, 7.0], [2.163555, 6.242929, 8.349908], [0.724985, 7.905649, 9.929904], [7.207957, 3.326009, 7.001247], [-0.717696, 3.744518, 8.351235], [-2.165346, 5.411679, 9.935001], [-3.604275, 7.073807, 7.000928], [-1.442029, 7.48777, 8.350605], [2.163732, 0.420549, 9.939966], [3.665611, 0.165577, 15.052865], [0.313113, 5.992625, 16.150432], [3.673631, 4.052391, 16.667445], [1.984884, 3.076972, 15.05153], [0.313906, 5.993036, 13.95766], [0.316048, 2.114555, 13.429355], [3.669394, 2.106133, 13.434185], [2.003151, 5.025782, 13.438943], [1.997765, 1.140225, 16.667293], [0.313137, 4.047247, 16.667709], [-1.378795, 3.077594, 15.051858], [0.312621, 0.167468, 16.147118], [-1.371785, 6.963909, 16.668882], [-3.061602, 5.990906, 15.052124], [0.312326, 0.168245, 13.950215], [5.357874, 5.026472, 13.430074], [-1.36869, 5.016726, 13.440327], [-3.04823, 7.925126, 13.436571], [7.042424, 4.053274, 16.666565], [5.356441, 6.960776, 16.667105], [3.665749, 5.990706, 15.051791], [5.357087, 3.080207, 16.146457], [8.718592, 1.140244, 16.667008], [7.030264, 0.165531, 15.052689], [5.356269, 3.080561, 13.950029], [0.3074, 7.941898, 13.448493], [3.669253, 7.936835, 13.434236], [7.042068, 2.107418, 13.429921], [1.998188, 6.966314, 16.669265], [5.357815, 1.135707, 16.667693]]}}, "notes_on_the_results": {"warnings": ["One barrier is too near zero for this method to settle the type of alignment."]}, "run_times": ["r²SCAN+rVV10 relaxation of a free sheet in VASP, on 9×9 k-points (3 atoms): 398 s on 16 vCPUs (AMD EPYC).", "r²SCAN and HSE06 bands of a free sheet in VASP, on 12×12 k-points (3 atoms): 125 s on 16 vCPUs (Intel Xeon).", "r²SCAN bands of a free sheet with spin–orbit coupling in VASP, on 24×24 k-points (3 atoms): 272 s on 16 vCPUs (AMD EPYC).", "r²SCAN+rVV10 relaxation of a free sheet in VASP, on 6×6 k-points (10 atoms): 965 s on 16 vCPUs (AMD EPYC).", "r²SCAN and HSE06 bands of a free sheet in VASP, on 6×6 k-points (10 atoms): 198 s on 60 vCPUs (AMD EPYC).", "r²SCAN bands of a free sheet with spin–orbit coupling in VASP, on 6×6 k-points (10 atoms): 126 s on 60 vCPUs (Intel Xeon).", "r²SCAN+rVV10 search for the stack's spacing in VASP, on 2×2 k-points (51 atoms): 756 s on 16 vCPUs (AMD EPYC).", "r²SCAN+rVV10 relaxation of the stack in VASP, on 2×2 k-points (51 atoms): 1,090 s on 16 vCPUs (AMD EPYC).", "r²SCAN+rVV10 energy and dipole of the stack in VASP, on 2×2 k-points (51 atoms): 685 s on 16 vCPUs (Intel Xeon).", "r²SCAN+rVV10 energy and dipole of the stack's lower sheet in VASP, on 2×2 k-points (21 atoms): 171 s on 16 vCPUs (AMD EPYC).", "r²SCAN+rVV10 energy and dipole of the stack's upper sheet in VASP, on 2×2 k-points (30 atoms): 227 s on 16 vCPUs (AMD EPYC)."]}